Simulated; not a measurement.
{"formula": "SrMg3SiN4", "space_group": "I4_1/a", "property": "vacancy", "of": {"defect": "Mg vacancy", "site": ["Mg", "16f", 0.0213, 0.4104, 0.5604], "charge": 0}, "method": {"name": "r²SCAN supercell, relaxed in a fixed cell", "program": "dft", "known_error": "In 25 pure metals the vacancy's energy was 0.3 eV from the measured one on average and up to 1.1 eV off, and five vacancies other than O's in compounds with a gap were 0.2 to 1.1 eV too low; no alloy or metallic compound was checked, and of magnetic compounds only two oxides, whose O vacancies were 0.3 and 0.9 eV too high."}, "notes": ["Those differ slightly, which adds to the error of any difference between the runs, and can by itself fail a check.", "It is in a supercell of 72 atoms that repeats every 10.6 Å.", "In the compound the chemical potential of Mg is at most its element's, and wherever it is lower, the vacancy costs less by as much.", "Only the neutral defect was calculated, though in a crystal with a gap a charged one may cost less.", "An element's sites are numbered in the order in which the structure lists them.", "The remaining notes are on the crystal's structure and ground state.", "The gap in r²SCAN is typically 20 to 30% too narrow, by our tests."], "caution": "Some of these results are doubtful; see the notes after them.", "structure": {"origin_choice": 2, "cell": {"a": 11.519, "c": 13.543}, "sites": [["Sr", "16f", 0.2393, 0.0113, 0.3248], ["Mg", "16f", 0.0032, 0.3898, 0.8204], ["Mg", "16f", 0.0213, 0.4104, 0.5604], ["Mg", "16f", 0.0264, 0.4044, 0.0621], ["Si", "16f", 0.0358, 0.427, 0.3064], ["N", "16f", 0.0436, 0.096, 0.4171], ["N", "16f", 0.0531, 0.0767, 0.2001], ["N", "16f", 0.0804, 0.0749, 0.6856], ["N", "16f", 0.0934, 0.086, 0.9485]], "relaxed_in": "r²SCAN", "starting_structure": "a measured one from the Crystallography Open Database"}, "values": {"formation_energy_with_its_atom_put_in_its_element_eV": 5.27, "the_same_with_no_atom_moved_eV": 6.1, "element_as": "hcp Mg (space group P6_3/mmc)", "change_of_net_moment_muB": 2.0}, "ground_state": {"method": "r²SCAN", "program": "dft", "energy_above_hull_meV_per_atom": 0, "magnetic_order": "none"}, "notes_on_the_results": {"notes": ["Of the sites that DFT relaxed, the cheapest is Mg2.", "Relaxing moves the nearest atoms: 4 N by 0.13 Å outwards on average. The only distance that shortens by 0.4 Å or more, to under 3.6 Å, is Mg–N, from 2.79 to 2.21 Å.", "The crystal's gap in r²SCAN is 3.16 eV, and the vacancy leaves 2.0 empty states in it, about 0.4 eV above the valence band.", "Many real oxides, nitrides and halides trap a hole on one or two anions beside a cation's vacancy, and a functional without exact exchange tends to spread it. So such a vacancy's empty levels may lie much deeper in the gap, and nothing here shows that it is a shallow acceptor.", "A learned potential (PET-OMat) gave DFT its first guesses, and found no other low minimum by pushing the atoms around this vacancy. From the undistorted crystal, DFT reached the same energy. 12 further starting structures for DFT had a new bond between two of the vacancy's anions. Those gave no clearly lower form. Also relaxed: Mg3, 0.22 eV higher (its largest move is Sr's 0.19 Å); Mg1, 0.57 eV higher (its largest move is N's 0.19 Å)."]}, "run_times": {"this_property": ["The learned potential PET-OMat, relaxations of a supercell with a vacancy (71 atoms, 3 defect positions): 1.9 min on 16 vCPUs (AMD EPYC).", "r²SCAN relaxation in a fixed cell, 33 runs (2×2×2 k-mesh): from 14 s (71 atoms, 5 steps) to 4.4 min (71 atoms, spin-polarised, 17 steps) on 16 vCPUs, summing to 43 min.", "r²SCAN single point, 66 runs (71 atoms, spin-polarised): from 14 s (2×2×2 k-mesh) to 91 s (16 k-points) on 16 vCPUs, summing to 49 min.", "r²SCAN single point, 2 runs (72 atoms): 19 s (2×2×2 k-mesh) and 28 s (16 k-points) on 4 vCPUs.", "r²SCAN single point, 3 runs (71 atoms, 2×2×2 k-mesh, spin-polarised): 74 s to 2.0 min each on 16 vCPUs, summing to 4.5 min.", "Together these used 26 vCPU-hours.", "Its runs, timed or not, include those on the perfect crystal, but not any shared ones behind its element's energy."]}}